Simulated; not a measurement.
{"formula": "HfO2", "space_group": "Pbca", "property": "Seebeck coefficient against doping and temperature", "of": {"carriers": "electrons"}, "method": {"name": "Boltzmann equation at a constant relaxation time, on r²SCAN's bands with spin–orbit coupling", "program": "The DFT code and BoltzTraP2 26.3.1", "known_error": "In our only tests with gaps over 1 eV in r²SCAN, on three oxides and TiCoSb, whose gaps reach 2.2 eV, it fell short of all 14 measured coefficients, typically by a third. Our checks add no k-points between the lines that a note describes, so a value can occasionally be off by several times what they show, above all where many bands cross near an edge, as in a supercell."}, "notes": ["Each mass is that of one parabolic band with as many electrons and the same conductivity or Seebeck coefficient.", "The values without an axis are for grains of all orientations side by side.", "While one sign of carrier conducts, the coefficient depends on how the relaxation time changes with energy, and not on its length. The second set of values has scattering in proportion to the density of states, which in doped crystals missed measurements by more, nearly always falling short, and sometimes had the wrong sign.", "The highest power factor is sought among the dopings of 10¹⁷ to 10²¹ per cm³ that give the coefficient the carriers' own sign, and leave the Fermi level within 0.5 eV of the gap.", "Doping only moves the Fermi level in the static crystal's bands, which is crude at 10²¹ per cm³. Phonon drag and polarons are left out, and whether the crystal can be so doped or so heated isn't calculated.", "The remaining notes are on the crystal's structure and ground state.", "The measured crystal that matches it was made under high pressure, and may be only metastable at normal pressure.", "A real form can lie above another if it is made at high pressure or temperature. DFT can also misrank two forms, as r²SCAN puts rutile above anatase, and hcp Co above bcc.", "The gap in r²SCAN is typically 20 to 30% too narrow, by our tests."], "values": {"net_doping_per_cm3": [1e+18, 1e+19, 1e+20, 1e+21], "seebeck_coefficient_microvolt_per_K": {"300 K": [-647, -449, -254, -82], "600 K": [-723, -524, -327, -140], "900 K": [-764, -565, -367, -173]}, "seebeck_coefficient_with_scattering_by_density_of_states_microvolt_per_K": {"300 K": [-614, -416, -224, -60], "600 K": [-689, -491, -294, -107], "900 K": [-728, -530, -332, -138]}, "seebeck_coefficient_by_axis_microvolt_per_K": {"a": {"300 K": [-643, -445, -248, -74], "600 K": [-714, -516, -318, -132], "900 K": [-755, -556, -359, -166]}, "b": {"300 K": [-651, -453, -258, -85], "600 K": [-726, -528, -330, -141], "900 K": [-766, -567, -369, -175]}, "c": {"300 K": [-649, -451, -257, -95], "600 K": [-736, -537, -340, -154], "900 K": [-777, -579, -381, -186]}}, "conductivity_over_relaxation_time_1e18_per_ohm_m_s": {"300 K": [0.021, 0.21, 2.1, 19], "600 K": [0.019, 0.19, 1.9, 17], "900 K": [0.017, 0.17, 1.7, 16]}, "conductivity_over_relaxation_time_by_axis_1e18_per_ohm_m_s": {"a": {"300 K": [0.026, 0.26, 2.6, 22], "600 K": [0.022, 0.22, 2.2, 20], "900 K": [0.019, 0.19, 1.9, 17]}, "b": {"300 K": [0.027, 0.27, 2.7, 25], "600 K": [0.025, 0.25, 2.5, 24], "900 K": [0.023, 0.23, 2.3, 21]}, "c": {"300 K": [0.0092, 0.092, 0.91, 8.8], "600 K": [0.0089, 0.089, 0.89, 8.8], "900 K": [0.0085, 0.085, 0.84, 8.2]}}, "fermi_level_above_the_conduction_band_bottom_eV": {"300 K": [-0.13, -0.07, -0.01, 0.1], "600 K": [-0.32, -0.2, -0.08, 0.08], "900 K": [-0.52, -0.34, -0.16, 0.05]}, "conductivity_mass_in_electron_masses": {"300 K": [1.4, 1.4, 1.4, 1.5], "600 K": [1.5, 1.5, 1.5, 1.6], "900 K": [1.7, 1.7, 1.7, 1.8]}, "seebeck_mass_in_electron_masses": {"300 K": [3.3, 3.3, 3.2, 2.9], "600 K": [3.0, 3.0, 2.9, 2.8], "900 K": [2.7, 2.7, 2.7, 2.5]}, "highest_power_factor_over_relaxation_time_1e10_W_per_m_K2_s": {"300 K": 16, "600 K": 35, "900 K": 47}, "doping_at_that_power_factor_per_cm3": {"300 K": 3e+20, "600 K": 7e+20, "900 K": 1e+21}, "seebeck_coefficient_at_that_power_factor_microvolt_per_K": {"300 K": -158, "600 K": -163, "900 K": -177}, "gap_of_these_bands_eV": 4.82}, "structure": {"cell": {"a": 5.063, "b": 10.012, "c": 5.23}, "sites": [["Hf", "8c", 0.2453, 0.1155, 0.0351], ["O", "8c", 0.0023, 0.0229, 0.7385], ["O", "8c", 0.1275, 0.7102, 0.3742]], "relaxed_in": "r²SCAN", "starting_structure": "a measured one from the Crystallography Open Database"}, "ground_state": {"method": "r²SCAN", "program": "dft", "energy_above_hull_meV_per_atom": 15, "magnetic_order": "none"}, "notes_on_the_results": {"notes": ["The bands have a gap of 4.82 eV, against a gap of 4.83 eV without spin–orbit coupling.", "Within 0.3 eV of their bottom, the conduction bands have minima at a point near k = (0.36, 0, 0.19) (4 valleys). Here k is in the reciprocal axes of the conventional cell. Valleys with a barrier of under 15 meV between them count as one. Where two bands cross, the interpolation can make the crossing look like a valley.", "The sums count the calculated bands' states within 1.2 eV of the band edges, with BoltzTraP2's limit on the Fermi function's argument (fd._FD_XMAX) set to 60. For the second set, our script finds the mean squared velocity at each energy in bins of 0.005 meV, on up to eight randomly shifted k-meshes.", "BoltzTraP2 interpolated the bands from 512 k-points that symmetry leaves distinct, and misses further points near the edges by about 2 meV. The crystal's lattice planes lie up to 10.0 Å apart, so each k-point near a band edge was put on a line of 12 across the zone, at right angles to those planes. As a check, the sums were repeated with lines of half as many, and with a Fourier series that is smoother from one line to the next, each time with other random shifts. That changes the given tables of Seebeck coefficients and conductivities by 2% or less, with a coefficient's size taken as at least 86 μV/K and at most 500.", "The remaining notes are on the crystal's structure and ground state.", "The crystal lies 15 meV per atom above another structure of this formula, a measured one (COD 1528988) in space group P2_1/c."]}, "run_times": {"this_property": ["r²SCAN+SOC single point with band energies, 8 runs (24 atoms, 48 k-points): from 20 s (bands at 5 k-points) to 3.8 min (bands at 92 k-points) on 16 vCPUs, summing to 14 min.", "BoltzTraP2, band interpolation and Boltzmann transport, 3 runs (24 atoms, 23 bands): from 32 s to 45 s (both of those: 512 irreducible k-points) on 4 vCPUs (AMD EPYC), summing to 2.0 min.", "BoltzTraP2, band interpolation and search for valleys (24 atoms, 23 bands, 241 irreducible k-points): 7 s on 4 vCPUs (AMD EPYC).", "Together these used 3.8 vCPU-hours."]}}